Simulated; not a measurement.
{"formula": "HoRuB4", "space_group": "Pbam", "property": "plasma frequency and Fermi velocity", "method": {"name": "r²SCAN", "program": "Our DFT code and BoltzTraP2 26.3.1", "known_error": "In our tests on 28 metals, its plasma frequencies missed the measured ones by 13% in the median and were mostly too high, most of all in the magnets Fe and FeSn, at 1.7 and 2.6 times the measured."}, "notes": ["BoltzTraP2 interpolated the bands from 161 irreducible k-points. The sums over the Fermi surface are at 300 K, without spin–orbit coupling. The plasma frequency is Drude's, unscreened. All electrons are taken to have one mean free path λ, which isn't calculated. Correlations that make electrons heavier are left out.", "The remaining notes are on the crystal's structure and ground state.", "Ho is calculated as trivalent, with its 4f electrons held in the core, so their moment and levels are left out. Its PAW file is pslibrary's, regenerated with an added f projector that was set by agreement with VASP."], "values": {"plasma_frequency_eV": 2.82, "rms_fermi_velocity_1e5_m_per_s": 4.88, "resistivity_times_mean_free_path_1e-16_ohm_m2": 31.9, "lowest_plasma_frequency_eV": 2.65, "highest_plasma_frequency_eV": 2.94, "resistivity_times_mean_free_path_along_best_axis_1e-16_ohm_m2": 28.5, "resistivity_times_mean_free_path_along_worst_axis_1e-16_ohm_m2": 34.6}, "structure": {"cell": {"a": 5.928, "b": 11.466, "c": 3.54}, "sites": [["Ho", "4g", 0.1285, 0.15, 0], ["Ru", "4g", 0.1403, 0.4073, 0], ["B", "4h", 0.0242, 0.6917, 0.5], ["B", "4h", 0.1122, 0.5468, 0.5], ["B", "4h", 0.1362, 0.9699, 0.5], ["B", "4h", 0.2111, 0.8145, 0.5]], "relaxed_in": "r²SCAN", "starting_structure": "a calculated one from the Materials Project"}, "ground_state": {"method": "r²SCAN", "program": "our DFT code", "energy_above_hull_meV_per_atom": 0, "magnetic_order_without_4f_moments": "none"}, "notes_on_the_results": {"notes": ["The plasma frequency is 2.94 eV along b, 2.87 along a and 2.65 along c, with a root mean square of 2.82. On their own k-mesh, these sums have 0.13 states per eV and atom at the Fermi level.", "The resistivity times λ is 28.5 × 10⁻¹⁶ Ω m² along a, 33.1 along b and 34.6 along c, with a harmonic mean of 31.9."]}, "run_times": {"this_property": ["Our DFT code, r²SCAN single point with band energies, 3 runs (24 atoms, 210 k-points): from 12 s (bands at 66 k-points) to 24 s (bands at 320 k-points) on 16 vCPUs (AMD EPYC), summing to 54 s.", "BoltzTraP2, band interpolation and Boltzmann transport, 2 runs (24 atoms): 3 s (7 bands, 66 irreducible k-points) and 3 s (8 bands, 161 irreducible k-points) on 4 vCPUs (Intel Xeon).", "Together these used 15 vCPU-minutes."]}}